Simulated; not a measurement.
{"formula": "CrV2O6", "space_group": "P4_2/mnm", "property": "orbital make-up of the electronic states", "method": {"name": "r²SCAN+U (U = 1 eV on Cr and 1 eV on V), with Löwdin's projections of the states", "program": "our DFT code", "known_error": "In our tests on eleven compounds of Cr to Ni, VASP's U, which acts on other orbitals than our DFT code's, gave the d states 1 to 9 points more of the valence edge, in one made the lowest empty state another band's, and moved the d states' centre up by up to 0.4 eV and the anion's p down by up to 0.6 in the five where those were compared, while another choice of orbitals often changes a share by 10 to 60% of itself."}, "notes": ["Our DFT code projects the states on free atoms' orbitals, made orthogonal by Löwdin's method, and our own script averages over energy, so counts and shares are approximate.", "A shell's centre is the mean energy of the middle 80% of its filled states, over all its element's atoms, and its marks are the means around their 10% and 90% points. Its count includes its share of the bonds, so a formally empty shell has one too.", "What a shell has below the lowest energy that is counted, as in the 2s bands of N, O and F, is left out, so its count can be short.", "Energies are from the Fermi level, and states are counted down to −12 eV. A shell may have gaps between its marks, so its centre is a mean and needn't be a level. Weight in a distant band can pull a mark far out, and the centre too.", "The U lowers the filled states of the shell that it acts on and raises the empty ones, so these figures depend on its size.", "Densities of states are of both spins, and are converged to about 5%, except beside narrow peaks and in dips. Those at the Fermi level are averaged over about 0.1 eV, so beside a steep edge they take in its tail.", "The rest of the states lies in shells that aren't named, such as most elements' outer s, or in no orbital, as between the atoms. Most metals' empty p shells aren't projected on, so their neighbours' counts and shares take in part of that weight.", "The remaining notes are on the crystal's structure and ground state.", "r²SCAN+U can choose the wrong magnetic order, or give one to a crystal that really has none."], "caution": "The crystal's structure or ground state is in some doubt; see the notes after the results.", "values": {"filled_shells": {"Cr 3d": {"electrons_per_atom": 4.0, "centre_eV": -3.41, "lower_mark_eV": -6.5, "upper_mark_eV": -1.2}, "V 3d": {"electrons_per_atom": 2.9, "centre_eV": -4.6, "lower_mark_eV": -6.8, "upper_mark_eV": -0.8}, "O 2p": {"electrons_per_atom": 4.9, "centre_eV": -4.47, "lower_mark_eV": -6.7, "upper_mark_eV": -2.2}}, "states_at_the_fermi_level_per_eV_per_atom": 0.084, "mean_states_per_eV_per_atom_in_ranges_from_the_fermi_level": {"−1.5 to 0 eV": 0.21, "−0.3 to 0 eV": 0.085, "0 to 0.3 eV": 0.36, "0 to 1.5 eV": 0.56}, "shares_at_the_fermi_level_percent": {"V 3d": 59, "O 2p": 32, "Cr 3d": 7, "the rest": 2}, "states_at_the_fermi_level_per_eV_per_atom_of_its_element": {"Cr 3d": 0.052, "V 3d": 0.22, "O 2p": 0.04}}, "structure": {"cell": {"a": 4.527, "c": 8.586}, "sites": [["Cr", "2a", 0, 0, 0], ["V", "4e", 0, 0, 0.3307], ["O", "4f", 0.308, 0.308, 0], ["O", "8j", 0.3015, 0.3015, 0.3263]], "relaxed_in": "r²SCAN+U (U = 1 eV on Cr and 1 eV on V)", "starting_structure": "a guess, made by putting other elements into another crystal's structure, and relaxing or resizing it with learned potentials"}, "ground_state": {"method": "r²SCAN+U", "program": "our DFT code", "energy_above_hull_meV_per_atom": 43, "magnetic_order": "ferromagnetic"}, "notes_on_the_results": {"notes": ["Within 1.5 eV of the Fermi level the density of states, per eV and atom and averaged over about 0.1 eV, is highest (0.80) at +1.25 eV. Within 1.5 eV of the Fermi level it is lowest (0.068) at −0.05 eV.", "The remaining notes are on the crystal's structure and ground state.", "Another structure of this formula, one built by analogy with a form of CrTa₂O₆, in space group Pc, lies 13 meV per atom below the crystal.", "The electrons with a U may settle in several states, and this is the lowest that a search found in this cell.", "The crystal comes out as a metal with its U, which suits insulators: a U favours moments, and an order of charges or orbitals that would open a gap can be missed."]}, "run_times": {"this_property": ["Our DFT code, r²SCAN+U single point with density of states (18 atoms, 256 k-points, 1,800-point k-mesh for the density of states, spin-polarised): 49 s on 16 vCPUs (AMD EPYC)."]}}